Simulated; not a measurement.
{"material": "amorphous SiO₂/largely crystalline HfO₂ with an oxide layer of 75% Nb and 25% Mg", "family": "dipole layers between amorphous silica and largely crystalline hafnia", "design": {"dopant": "Mg", "codopant": "Nb", "share": 75}, "added_cations_1e14_per_cm2": {"Mg": 1.81, "Nb": 5.44}, "method": "Learned potentials made this structure. NEP89 quenched the two films, and PET-MAD relaxed them, and then, with every mass set to 25 u, melted the middle of the stack at 5000 K, held it at 3200 K for 4.5 ps, cooled it to 1400 K in 9 ps and then to 100 K, and relaxed it. r²SCAN at 500 eV (PAW, Γ point, dipole correction) then relaxed it for up to 12 steps, towards 0.12 eV/Å. Atoms tagged 0 stayed where the potentials put them, and those tagged 2 moved as one body. The undoped stacks' and crystalline oxides' values were calculated beforehand in the DFT code, with the same PAW files. A threshold shift is the vacuum step of a blank, which is the same stack with a layer of HfO₂, less this stack's.", "check_against_measurements": "This method missed its check: for six elements, differences between mean shifts were 0.32 V off, where 0.25 was allowed and predicting no change gives 0.44. That supports a large change's direction, and not its size. The other quantities are unchecked. No measured shift was compared for Nb.", "limits": "There is no silicon channel, gate metal or fixed charge, and the layer was put at the interface by hand. The potentials have no explicit long-range electrostatics. PET-MAD's energies favour large dipoles more than r²SCAN's do, so it probably exaggerates differences between layers. The slab's free faces can set its gap. The melt's height is fixed by an assumed volume for each oxide, which the added thickness mostly repeats.", "note": "This is one small glass. Its step scatters from glass to glass by 0.6 to 1.2 V, depending on the layer, so only the mean of many is a prediction. A state's shares are as the DFT code divides it among the atoms, and another division would give other shares.", "zero_of_the_shifts": "The blank only adds HfO₂ to HfO₂, which should shift nothing, yet its vacuum step lies 0.26 ± 0.05 V from that of the stack with no layer, for an unknown cause. So the zero of these shifts is unsure by about that much, and those from the blank were mostly more negative than the measured ones. This layer's mean shift is negative from the blank and positive from the stack with no layer, so the calculation doesn't show which way it moves a threshold.", "threshold_shift_of_all_cells_V": {"mean": -0.23, "standard_error": 0.07, "cells": 128, "mean_from_the_stack_with_no_layer": 0.035}, "r2SCAN": {"vacuum_step_hafnia_less_silica_eV": -0.804, "slab_gap_eV": 3.465, "highest_filled_state_shares": {"Si": 0.0, "O": 0.94, "Hf": 0.05, "Nb": 0.0, "Mg": 0.0}, "lowest_empty_state_shares": {"Si": 0.01, "O": 0.33, "Hf": 0.04, "Nb": 0.62, "Mg": 0.0}, "threshold_shift_V": -0.669, "largest_force_left_eV_per_angstrom": 0.063, "dopants": {"Mg": {"effective_coordination_number": 4.24, "oxygen_bond_angstrom": 2.03, "share_of_its_oxygens_on_Si": 0.38, "share_of_its_oxygens_on_Hf": 0.62}, "Nb": {"effective_coordination_number": 4.65, "oxygen_bond_angstrom": 1.918, "share_of_its_oxygens_on_Si": 0.07, "share_of_its_oxygens_on_Hf": 0.78}}, "Si_O_Si_bridges": 45, "oxygens_on_one_Si": 6, "O_O_bonds": 0}, "structure_from_the_learned_potentials": {"cell_angstrom": [10.5, 10.5, 29.0], "elements": "Si Si O O O O O Si O O Si O O O Si O O O Si O O Si Si O O O O Si O O O O Si O Si O Si O Si O O O O O Si O Si Si Si O O Si Si O O O O O O Si O O O O O Si O Si Si O Si O O O O Hf O Hf Hf Hf O O O O O O Hf Hf Hf O O O Hf Hf Hf O O O O O Hf O O O O Hf Hf O O Hf O Hf O O O Hf Hf O O O Hf Hf O O Hf O Hf Hf O Hf O Hf O O O O O O O O O O O O O O Nb Nb O O O O Nb O O O O O Nb O O O O O Mg Nb Nb O Mg", "tags": "0001110101000000110010010001101100011110110111111000000001011011000101102221221221121121121221121121222211112222121212121211112221221111111122221111111111111111111111111", "positions_angstrom": [[7.484, 8.54, 6.082], [7.099, 0.85, 6.071], [1.597, 6.34, 5.74], [5.56, 0.327, 11.818], [5.559, 4.6, 11.966], [8.31, 10.465, 11.35], [4.735, 9.194, 8.749], [2.062, 1.106, 14.026], [6.748, 2.186, 5.204], [0.275, 0.69, 10.94], [2.865, 2.581, 6.207], [6.34, 3.605, 7.315], [8.898, 7.745, 6.129], [1.711, 3.65, 5.77], [1.023, 4.974, 6.381], [5.766, 0.5, 6.97], [2.38, 7.655, 12.36], [8.086, 4.748, 11.778], [5.43, 6.338, 5.846], [4.28, 2.982, 5.567], [6.99, 2.405, 11.06], [6.027, 9.98, 8.221], [9.657, 0.68, 7.901], [9.93, 4.989, 9.866], [5.428, 6.012, 7.461], [2.886, 7.628, 7.697], [1.308, 4.886, 7.983], [4.093, 3.959, 11.751], [1.462, 6.55, 10.18], [9.919, 5.189, 6.19], [6.652, 0.341, 9.426], [9.837, 2.927, 11.376], [6.574, 5.019, 8.098], [10.076, 2.051, 8.695], [5.82, 3.424, 5.774], [1.6, 2.841, 10.024], [6.89, 0.762, 10.962], [4.189, 2.511, 12.436], [1.549, 7.948, 11.0], [6.456, 7.503, 5.416], [3.602, 1.202, 10.254], [8.063, 1.077, 14.081], [7.07, 8.876, 7.63], [3.035, 0.313, 12.915], [6.812, 4.041, 11.103], [6.602, 4.676, 9.641], [9.636, 4.586, 11.407], [4.065, 1.009, 11.846], [9.728, 9.975, 10.624], [3.097, 2.569, 7.806], [2.08, 8.963, 5.611], [1.762, 10.338, 6.441], [2.645, 7.499, 6.092], [8.332, 1.097, 7.091], [2.472, 10.2, 7.885], [7.482, 9.965, 5.27], [10.321, 6.966, 8.14], [2.501, 8.881, 10.084], [4.007, 6.961, 5.403], [0.555, 5.844, 9.068], [5.906, 2.642, 15.604], [2.395, 1.121, 5.686], [9.487, 9.994, 9.015], [3.903, 3.788, 10.13], [0.201, 0.15, 6.77], [9.241, 6.435, 7.019], [7.943, 5.784, 7.71], [0.188, 2.145, 10.211], [3.154, 8.936, 8.619], [0.035, 8.642, 11.123], [3.082, 2.552, 9.443], [5.884, 4.93, 5.118], [5.544, 4.21, 21.866], [5.546, 7.711, 21.859], [8.072, 0.717, 22.06], [5.462, 7.589, 19.652], [8.069, 7.715, 22.057], [4.288, 0.71, 23.443], [4.957, 0.732, 19.668], [9.537, 4.213, 23.455], [2.818, 7.707, 22.05], [4.177, 7.328, 17.838], [9.556, 6.042, 19.843], [0.297, 0.723, 21.861], [0.09, 5.263, 12.469], [1.572, 5.947, 20.212], [4.289, 4.208, 23.448], [1.143, 4.249, 13.854], [2.425, 2.477, 17.115], [5.577, 2.462, 23.823], [3.81, 4.18, 17.417], [0.293, 4.21, 21.872], [9.538, 7.714, 23.444], [5.288, 8.284, 16.203], [5.39, 4.215, 19.814], [3.138, 2.456, 23.877], [6.354, 3.821, 18.053], [4.362, 4.994, 14.74], [0.329, 9.465, 23.806], [1.86, 6.194, 14.649], [1.706, 9.461, 22.338], [0.295, 7.709, 21.861], [2.822, 0.713, 22.052], [3.139, 9.458, 23.864], [6.625, 5.995, 20.176], [8.016, 9.7, 18.649], [0.179, 4.396, 19.826], [4.14, 5.816, 19.832], [8.388, 5.968, 23.876], [9.541, 0.714, 23.446], [5.548, 0.72, 21.864], [1.702, 2.46, 22.351], [6.596, 8.16, 17.955], [5.577, 9.461, 23.81], [9.222, 3.718, 18.582], [6.954, 5.963, 22.348], [0.367, 0.577, 19.695], [8.069, 4.214, 22.069], [1.07, 2.431, 20.178], [3.139, 5.963, 23.874], [0.049, 7.71, 19.691], [6.956, 9.465, 22.347], [9.149, 8.001, 17.994], [1.596, 7.581, 18.245], [2.712, 5.891, 18.454], [4.549, 7.627, 14.469], [4.286, 7.708, 23.438], [1.701, 5.958, 22.351], [8.39, 9.464, 23.875], [10.061, 3.675, 16.504], [0.328, 5.965, 23.822], [6.953, 2.464, 22.353], [1.552, 9.47, 20.228], [6.639, 9.42, 20.187], [4.133, 9.32, 19.525], [9.264, 5.558, 16.406], [8.283, 2.48, 16.61], [3.466, 9.29, 16.487], [1.322, 4.382, 18.154], [4.303, 2.569, 19.931], [8.39, 2.463, 23.882], [5.577, 5.962, 23.815], [0.329, 2.46, 23.825], [2.818, 4.209, 22.066], [8.489, 10.393, 16.656], [6.934, 2.678, 20.264], [5.299, 4.313, 16.16], [7.198, 0.98, 15.642], [3.219, 0.859, 18.308], [1.516, 3.86, 15.778], [6.264, 5.934, 16.513], [8.96, 1.081, 19.074], [2.699, 9.314, 18.128], [7.568, 7.885, 15.475], [0.919, 10.05, 17.872], [2.978, 4.878, 12.5], [9.886, 3.416, 14.494], [2.821, 1.533, 15.41], [3.287, 6.529, 13.668], [5.914, 10.113, 15.67], [0.512, 1.946, 17.233], [1.516, 2.416, 13.18], [9.485, 9.419, 20.026], [6.464, 0.864, 18.283], [9.842, 1.729, 13.4], [7.759, 2.533, 18.529], [8.042, 6.886, 16.846], [0.623, 0.415, 14.422], [10.442, 0.228, 16.291]]}, "structure_after_r2SCAN": {"cell_angstrom": [10.5, 10.5, 29.0], "elements": "Si Si O O O O O Si O O Si O O O Si O O O Si O O Si Si O O O O Si O O O O Si O Si O Si O Si O O O O O Si O Si Si Si O O Si Si O O O O O O Si O O O O O Si O Si Si O Si O O O O Hf O Hf Hf Hf O O O O O O Hf Hf Hf O O O Hf Hf Hf O O O O O Hf O O O O Hf Hf O O Hf O Hf O O O Hf Hf O O O Hf Hf O O Hf O Hf Hf O Hf O Hf O O O O O O O O O O O O O O Nb Nb O O O O Nb O O O O O Nb O O O O O Mg Nb Nb O Mg", "tags": "0001110101000000110010010001101100011110110111111000000001011011000101102221221221121121121221121121222211112222121212121211112221221111111122221111111111111111111111111", "positions_angstrom": [[7.484, 8.54, 6.082], [7.099, 0.85, 6.071], [1.597, 6.34, 5.74], [5.61, 0.321, 11.791], [5.603, 4.604, 11.93], [8.317, 10.428, 11.311], [4.735, 9.194, 8.749], [2.133, 1.162, 13.895], [6.748, 2.186, 5.204], [0.265, 0.7, 10.935], [2.865, 2.581, 6.207], [6.34, 3.605, 7.315], [8.898, 7.745, 6.129], [1.711, 3.65, 5.77], [1.023, 4.974, 6.381], [5.766, 0.5, 6.97], [2.379, 7.673, 12.315], [8.116, 4.746, 11.772], [5.43, 6.338, 5.846], [4.28, 2.982, 5.567], [7.041, 2.402, 11.018], [6.027, 9.98, 8.221], [9.657, 0.68, 7.901], [9.919, 4.997, 9.829], [5.428, 6.012, 7.461], [2.886, 7.628, 7.697], [1.308, 4.886, 7.983], [4.147, 3.964, 11.688], [1.482, 6.553, 10.145], [9.919, 5.189, 6.19], [6.67, 0.35, 9.402], [9.894, 2.964, 11.35], [6.574, 5.019, 8.098], [10.076, 2.051, 8.695], [5.82, 3.424, 5.774], [1.641, 2.818, 10.012], [6.93, 0.76, 10.939], [4.255, 2.515, 12.367], [1.542, 7.946, 10.973], [6.456, 7.503, 5.416], [3.666, 1.194, 10.197], [8.136, 1.2, 13.811], [7.07, 8.876, 7.63], [3.084, 0.311, 12.824], [6.857, 4.033, 11.086], [6.633, 4.681, 9.634], [9.661, 4.622, 11.382], [4.124, 1.009, 11.787], [9.737, 9.966, 10.609], [3.097, 2.569, 7.806], [2.08, 8.963, 5.611], [1.762, 10.338, 6.441], [2.645, 7.499, 6.092], [8.332, 1.097, 7.091], [2.472, 10.2, 7.885], [7.482, 9.965, 5.27], [10.321, 6.966, 8.14], [2.485, 8.897, 10.068], [4.007, 6.961, 5.403], [0.558, 5.847, 9.058], [6.007, 2.726, 15.35], [2.395, 1.121, 5.686], [9.506, 9.99, 9.0], [3.954, 3.788, 10.07], [0.201, 0.15, 6.77], [9.241, 6.435, 7.019], [7.943, 5.784, 7.71], [0.219, 2.15, 10.193], [3.154, 8.936, 8.619], [0.032, 8.633, 11.102], [3.12, 2.546, 9.426], [5.884, 4.93, 5.118], [5.647, 4.326, 21.558], [5.649, 7.826, 21.552], [8.174, 0.832, 21.753], [5.568, 7.694, 19.354], [8.172, 7.831, 21.75], [4.39, 0.826, 23.136], [5.052, 0.832, 19.398], [9.64, 4.328, 23.148], [2.92, 7.823, 21.743], [4.258, 7.454, 17.561], [9.654, 6.161, 19.553], [0.4, 0.839, 21.554], [0.13, 5.36, 12.378], [1.676, 6.059, 19.905], [4.392, 4.324, 23.141], [1.253, 4.308, 13.686], [2.519, 2.566, 16.959], [5.68, 2.578, 23.516], [3.918, 4.286, 17.171], [0.396, 4.326, 21.565], [9.64, 7.829, 23.137], [5.353, 8.43, 15.945], [5.469, 4.331, 19.515], [3.241, 2.572, 23.57], [6.459, 3.928, 17.767], [4.469, 5.057, 14.511], [0.432, 9.581, 23.499], [2.008, 6.239, 14.594], [1.809, 9.577, 22.032], [0.398, 7.825, 21.554], [2.924, 0.829, 21.745], [3.242, 9.574, 23.557], [6.723, 6.107, 19.861], [8.124, 9.792, 18.356], [0.267, 4.519, 19.543], [4.235, 5.933, 19.534], [8.491, 6.084, 23.569], [9.644, 0.83, 23.139], [5.651, 0.836, 21.556], [1.804, 2.576, 22.044], [6.688, 8.278, 17.635], [5.68, 9.577, 23.503], [9.3, 3.796, 18.348], [7.056, 6.079, 22.041], [0.475, 0.708, 19.379], [8.172, 4.329, 21.762], [1.204, 2.552, 19.877], [3.242, 6.079, 23.567], [0.144, 7.829, 19.385], [7.059, 9.581, 22.04], [9.243, 8.108, 17.707], [1.692, 7.674, 17.932], [2.802, 6.0, 18.157], [4.676, 7.695, 14.238], [4.389, 7.824, 23.131], [1.804, 6.073, 22.044], [8.493, 9.58, 23.568], [10.159, 3.752, 16.301], [0.431, 6.081, 23.515], [7.056, 2.58, 22.046], [1.66, 9.584, 19.921], [6.74, 9.524, 19.881], [4.233, 9.415, 19.265], [9.383, 5.627, 16.168], [8.39, 2.561, 16.351], [3.554, 9.42, 16.211], [1.394, 4.497, 17.864], [4.389, 2.682, 19.608], [8.492, 2.579, 23.575], [5.68, 6.078, 23.508], [0.432, 2.576, 23.518], [2.921, 4.325, 21.759], [8.568, 10.494, 16.384], [7.012, 2.78, 19.972], [5.426, 4.396, 15.932], [7.282, 1.088, 15.371], [3.306, 0.929, 18.084], [1.62, 3.876, 15.566], [6.366, 6.037, 16.248], [9.052, 1.174, 18.794], [2.799, 9.395, 17.871], [7.774, 7.96, 15.155], [1.018, 10.113, 17.598], [3.017, 4.912, 12.362], [9.985, 3.48, 14.302], [2.897, 1.584, 15.269], [3.388, 6.566, 13.547], [6.01, 10.217, 15.367], [0.608, 2.014, 17.088], [1.63, 2.472, 13.023], [9.596, 9.533, 19.733], [6.539, 0.968, 17.984], [9.948, 1.8, 13.229], [7.839, 2.606, 18.254], [8.151, 6.975, 16.544], [0.684, 0.493, 14.247], [10.517, 0.305, 16.08]]}, "run_times": ["melt and quench of 2 cells with the learned potential PET-MAD, 64 runs (169 atoms): 3,470 to 7,090 s each on 4 vCPUs (AMD EPYC, Intel Xeon).", "r²SCAN relaxation, 128 runs (169 atoms): 114 to 1,054 s each on 16 vCPUs (AMD EPYC, Intel Xeon).", "HSE06 single point, 4 runs (169 atoms): 475 to 845 s each on 16 vCPUs (AMD EPYC, Intel Xeon)."]}